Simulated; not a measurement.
{"formula": "SrEu2I6", "space_group": "P-31m", "property": "refractive index and optical absorption", "method": {"name": "r²SCAN+rVV10 by independent particles, moved to HSE06's gap, without excitons, local fields, phonons or spin–orbit coupling", "program": "dft", "known_error": "We have no test on magnets, and in our tests on 54 other crystals with direct gaps over 1.2 eV, it missed the refractive index measured below the gap by 3% on average."}, "notes": ["Spin–orbit coupling, which is left out, narrows the band gap by an estimated 0.27 eV, and may move the onsets by as much.", "The onsets share the error of HSE06's gap. In our tests on three rock-salt chalcogenides of divalent europium, HSE06's gap was 1 to 1.5 eV narrower than the measured one, and we have no test on its other compounds.", "The remaining notes are on the crystal's structure and ground state.", "r²SCAN can make the volume of a compound of divalent Eu 5% too small.", "r²SCAN puts europium's filled 4f states too high, so the real gap may be much wider than r²SCAN's.", "With spin–orbit coupling a gap in r²SCAN+rVV10 is usually too narrow, so it needn't be nearer the real one than the gap without.", "r²SCAN+rVV10 can choose the wrong magnetic order, or give one to a crystal that really has none."], "caution": "Some of these results are doubtful; see the notes after them.", "values": {"refractive_index_at_long_wavelengths": 1.83, "electronic_permittivity": 3.36, "refractive_index_at_589_nm": 1.88, "refractive_index_at_589_nm_by_polarisation": {"across c": 1.89, "along c": 1.86}, "birefringence_at_long_wavelengths": 0.023, "birefringence_at_589_nm": 0.03, "abbe_number": 24, "onset_of_direct_absorption_at_1_per_μm_eV": 3.46, "onset_above_band_gap_eV": 0.11, "onset_of_direct_absorption_at_10_per_μm_eV": 3.83, "direct_absorption_at_589_nm_per_μm": 0, "efficiency_of_an_ideal_solar_cell_0.5_μm_thick_by_direct_absorption_percent": 1.4}, "structure": {"cell": {"a": 8.061, "c": 7.19}, "sites": [["Sr", "1a", 0, 0, 0], ["Eu", "2d", "1/3", "2/3", 0.5], ["I", "6k", 0.3431, 0, 0.2443]], "relaxed_in": "r²SCAN+rVV10", "starting_structure": "a calculated one from the Alexandria database"}, "ground_state": {"method": "r²SCAN+rVV10", "program": "dft", "energy_above_hull_meV_per_atom": 37, "magnetic_order": "ferromagnetic", "kind_of_order_is_decided_in_this_method": false}, "notes_on_the_results": {"notes": ["Every transition is moved up by 2.09 eV, which makes the least direct gap 3.43 eV, as in HSE06. The band gap in HSE06 is 3.35 eV, and without phonons nothing is absorbed between the two.", "The transition across r²SCAN+rVV10's least direct gap, at M, is weak: its Kane energy 2|p|²/m is 0.18 eV, as a mean over polarisations (0.24 across c and 0.07 along c). That is summed over the 14 transitions within about 0.03 eV of the lowest. No transition at that point up to 3.0 eV higher has a mean Kane energy of 1 eV.", "Some polarisation reaches 1 per μm at 3.45 eV, and at 3.54 eV all of them do, a spread of 0.09 eV. By axis, it is first reached at 3.45 eV across c and 3.54 eV along c.", "Up to 10 eV, the mean ε₂, smoothed by 0.1 eV, has peaks of 1.1 at 4.0 eV, 0.53 at 4.7 eV and 6.0 at 9.2 eV.", "The shift exceeds the gap that it corrects, so the strength of the absorption near the edge is uncertain. Where that absorption is strong, the index is uncertain too, even at long wavelengths. In a magnet one shift for all transitions is crude, and those within an ion's own shell, which colour many such crystals, are missing. If p, d or f levels of I form a band edge, spin–orbit coupling mixes them, which can brighten a weak or forbidden transition, though not one that parity forbids, and can shrink the spread between polarisations. r²SCAN+rVV10 misplaces the f levels of Eu, so the transitions from or to them are unreliable.", "The remaining notes are on the crystal's structure and ground state.", "The magnetic order is undecided, since the lowest states are too close to rank with confidence.", "The gap depends on the order: in r²SCAN+rVV10 and on the same k-points, another state, with opposed spins and no net moment, has a gap that is 0.11 eV wider."]}, "run_times": {"this_property": ["HSE06 single point with band energies (9 atoms, 3×3×3 k-mesh, bands at 3 k-points, spin-polarised): 76 s on 16 vCPUs (Intel Xeon).", "r²SCAN+rVV10 single point with independent-particle optics (9 atoms, 150 k-points, 176 bands, k·p interpolation between the k-points, spin-polarised): 82 s on 16 vCPUs (Intel Xeon).", "r²SCAN+rVV10 single point with independent-particle optics (9 atoms, 150 k-points, 1 k-point for the optics, 47 empty bands, spin-polarised): 62 s on 16 vCPUs (Intel Xeon).", "Together these used 59 vCPU-minutes."]}}